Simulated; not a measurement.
{"formula": "Mn5V2O8(OH)4", "space_group": "C2/m", "property": "altermagnetism and spin splitting", "method": {"name": "r²SCAN+U (U = 1.7 eV on Mn and 1 eV on V)", "program": "dft", "known_error": "Its classing of a given order agreed with a second analysis for all 137 antiferromagnets in our tests, so it is as sure as the calculated order and structure."}, "notes": ["These values belong to the calculated collinear order, which may well not be the real one, and another order would have others.", "The remaining notes are on the crystal's structure and ground state.", "In our tests on oxides of divalent Mn or Ni, the gap in r²SCAN with a U was mostly too narrow, by up to 1.8 eV.", "r²SCAN+U can choose the wrong magnetic order, or give one to a crystal that really has none."], "values": {"is_altermagnet": false, "largest_spin_moment_within_a_sphere_μB": 4.23}, "structure": {"cell": {"a": 9.624, "b": 9.55, "c": 5.363, "beta": 97.79}, "sites": [["Mn", "2a", 0, 0, 0], ["Mn", "4g", 0, 0.3486, 0], ["Mn", "4h", 0, 0.1833, 0.5], ["V", "4i", 0.3101, 0, 0.4492], ["O", "4i", 0.1272, 0, 0.3859], ["O", "4i", 0.3763, 0, 0.1656], ["O", "8j", 0.1074, 0.1754, 0.8646], ["O", "8j", 0.1332, 0.3545, 0.3761], ["H", "8j", 0.206, 0.1726, 0.8459]], "relaxed_in": "r²SCAN+U (U = 1.7 eV on Mn and 1 eV on V)", "starting_structure": "a calculated one from the Materials Project"}, "ground_state": {"method": "r²SCAN+U", "program": "dft", "energy_above_hull_meV_per_atom": 0, "magnetic_order": "antiferromagnetic"}, "notes_on_the_results": {"notes": ["In the calculated order, spins are opposed in all of the Mn2–Mn2 pairs at 2.89 Å and in all of the Mn2–Mn3 pairs at 3.11 Å. An element's sites are numbered as they come in the structure. The real crystal's pattern can be another.", "It isn't an altermagnet, since a translation takes one spin's atoms to the other's, which makes the two spins' bands the same at every k-point. None of the orders that were searched is one."]}}